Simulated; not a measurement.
{"formula": "Mn2FeGa", "space_group": "Fm-3m", "property": "optical response and colour of a metal", "method": {"name": "r²SCAN", "program": "dft", "known_error": "In our tests on 21 metals, its reflectance near 633 nm missed the measured one by 4 percentage points in the median, but by 19 to 28 in copper, TiN and AuAl₂, and in an earlier test by 38 in VN."}, "notes": ["The spectrum is that of independent particles, without local fields or spin–orbit coupling. The free electrons' damping isn't calculated, but taken as 0.1 eV. The transitions between bands are smeared by 0.1 eV, and their lifetimes, which would smooth peaks and dips, are left out.", "A reflectance is a flat surface's at normal incidence, and the colour is that of its mirror reflection in daylight. They and ε are means over polarisations. The film is free-standing and has that mean ε, and the sunlight is AM1.5G. The sphere is far smaller than the wavelength, and a value for a range is a mean over photon energy. The dip is the lowest clear local minimum from 390 to 750 nm, and its place is only rough.", "These are the figures of the magnetic order that is given, and can change much with that order. The plasma energy and colour can be far off if the moments are false. Its magnetic order, with its orbitals, has less symmetry than the structure, and so adds to any difference between polarisations. Domains, or warmth, would average that part out.", "The lowest plasmon is taken as the first energy at which ε₁ rises through zero with an ε₂ under 2, or under 5 if that zero is sharp. The strongest peak of energy loss can lie far higher. Over 8 eV ε₁ often grazes zero, so the plasmon can be many eV wide, and another zero could have counted. Its energy hasn't been tested against measurement.", "The remaining notes are on the crystal's structure and ground state.", "r²SCAN puts the magnetic metals Cr, Fe and Co too low in energy beside many of their compounds, so one that has been made can seem unstable, most of all where that element is among its competing phases.", "A non-collinear magnetic order, of which none was calculated, may be lower.", "r²SCAN can give a metal moments that are too large, or that the real one lacks, and can choose the wrong order.", "r²SCAN's large moments on Mn made several metals' volumes over 5% too large in our tests."], "caution": "The crystal's structure or ground state is in some doubt; see the notes after the results.", "values": {"unscreened_plasma_energy_of_free_electrons_eV": 2.92, "polarisation_of_plasmon_and_onset": "in the direction in which the crystal conducts best", "lowest_plasmon_eV": 15.19, "interband_onset_eV": null, "reflectance_percent": {"450 nm": 46, "550 nm": 51, "633 nm": 53, "650 nm": 54}, "permittivity_at_633_nm": {"ε1": -0.81, "ε2": 18}, "dip_in_reflectance": {"wavelength_nm": 480, "reflectance_percent": 44}, "interband_ε2": {"0.5 eV": 73, "0.75 eV": 43, "1 eV": 42, "1.25 eV": 33, "1.5 eV": 23, "2 eV": 17, "3 eV": 15, "5 eV": 7.4}, "plasmonic_quality_−ε1/ε2_at_633_nm": 0.04, "colour_CIELAB": {"L*": 76, "a*": 1, "b*": 4, "C*": 4}, "sunlight_absorbed_by_an_opaque_piece_percent": 44, "daylight_through_a_10_nm_film_percent": 27, "width_of_hyperbolic_range_eV": null, "absorption_of_a_small_sphere_in_water_um2_per_um3": {"400 to 700 nm": 15, "700 to 1350 nm": 5.3}, "mean_interband_ε2_from_800_to_2500_nm": 40}, "structure": {"cell": {"a": 5.959}, "sites": [["Mn", "8c", 0.25, 0.25, 0.25], ["Fe", "4a", 0, 0, 0], ["Ga", "4b", 0.5, 0.5, 0.5]], "relaxed_in": "r²SCAN", "starting_structure": "a calculated one from the Alexandria database"}, "ground_state": {"method": "r²SCAN", "program": "dft", "energy_above_hull_meV_per_atom": 63, "magnetic_order": "antiferromagnetic"}, "notes_on_the_results": {"notes": ["The free electrons' plasma energy is 2.92 eV (3.3 along a, 3.3 along b and 2.0 along c). The plasmon is given for light polarised in the direction in which the crystal conducts best. That polarisation's ε₁ first rises through zero at 2.40 eV, but with an ε₂ of 13 that is too damped to count as a plasmon. The lowest zero that is sharp, or has little loss, is the plasmon at 15.19 eV.", "For light polarised in the direction in which the crystal conducts best, the ε₂ of the transitions between bands is already over 1 at 0.3 eV, the lowest energy that is looked at, so no onset is given. A clear window, in which it stays under 1 just above the plasmon, is looked for only where the plasmon lies under 5 eV.", "At 633 nm, by axis, ε is −2.5 + 19i along a, −2.5 + 19i along b and 2.5 + 17i along c. Depending on the polarisation, the reflectance runs from 49 to 55%, a contrast of 6 points.", "The absorption of a small sphere of it in water has no strong, clear peak between 0.5 and 5 eV, but rises to 70 μm² per μm³ by 5 eV. The sphere's plasmon needs ε₁ near −3.5 and a small ε₂.", "From 0.3 eV, the lowest energy that is looked at, to 1.14 eV, ε₁ is negative for one polarisation and positive for another, and that is the widest of several such stretches. But to count as hyperbolic it has to be larger in size than ε₂ in both, and no such range is 0.05 eV wide. Within that stretch it comes nearest at 0.65 eV, where ε is −21 + 52i along a and 19 + 46i along c.", "The order of its spins splits polarisations that the structure makes alike, so its contrast between polarisations and any hyperbolic range may owe something to that order, and aren't given as values.", "The remaining notes are on the crystal's structure and ground state.", "In its magnetic order, a distortion strains the crystal by up to 1.0% and shifts atoms by up to 0.01 Å, which is averaged out in the structure that is given."]}, "run_times": {"this_property": ["r²SCAN single point with independent-particle optics (8 atoms, 2,048 k-points, 125 bands, k·p interpolation between the k-points, spin-polarised): 2.0 min on 16 vCPUs (AMD EPYC)."]}}